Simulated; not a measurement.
{"series": "Exchange of hydroxide, oxide or water for H₂O₂, to give Sn(IV) with n × peroxide, at a net charge of −2", "what_changes": "the number of ligands, n", "about": "These values are gathered from the members' own records, and the series may have further members that aren't given here. A pair of members is compared in the methods that have both. The methods disagree on it if two put it in opposite orders, each by more than any stated margin, and it's otherwise too close to tell if one is within that margin. Signs are counted likewise. A percentage is null where the mean size is within the margin. Agreement between methods doesn't show that they're right.", "quantities": [{"quantity": "log₁₀ K of exchange, with 12 outer waters", "methods_and_checks": ["Single points in def2-TZVPD and SMD water, with any CCSD(T) in a local approximation (DLPNO) and near its basis limit, on B3LYP-D4's structures and vibrations of the lowest forms that a learned potential proposed, at 25 °C. Any CCSD(T) has ωB97M-V's outer waters. All methods share their arrangements, which scatter by about 6 kJ/mol a solute, so small differences between members may be chance. We found too few measured constants of this sort to check it. As a rough guide, this is the check of our binding constants. Against 553 binding constants that were measured, or follow from measured constants, ωB97M-V's values with 12 outer waters were 2.5 powers of ten off on average (50% of their mean size), with a mean error of +1.8."], "members": [{"member": "n = 1", "note": "[Sn(OH)₆]²⁻ + H₂O₂ ⇌ [Sn(HO₂)(OH)₅]²⁻ + H₂O.", "ωB97M-V": 2.5, "PBE0-D3(BJ)": 2.8, "r²SCAN-D4": 2.7, "CCSD(T)": 2.9}, {"member": "n = 2", "note": "[Sn(HO₂)(OH)₅]²⁻ + H₂O₂ ⇌ [Sn(HO₂)₂(OH)₄]²⁻ + H₂O.", "ωB97M-V": 0.1, "PBE0-D3(BJ)": 0.2, "r²SCAN-D4": -0.3, "CCSD(T)": 0.4}, {"member": "n = 3", "note": "[Sn(HO₂)₂(OH)₄]²⁻ + H₂O₂ ⇌ [Sn(HO₂)₃(OH)₃]²⁻ + H₂O.", "ωB97M-V": 1.9, "PBE0-D3(BJ)": 3.1, "r²SCAN-D4": 2.6, "CCSD(T)": 2.2}], "agreement": {"margin": 0.5, "all methods": {"on_each_member's_sign": {"agree": 2, "disagree": 0, "too_close_to_tell": 1}, "on_each_pair's_order": {"agree": 2, "disagree": 0, "too_close_to_tell": 1}}, "PBE0-D3(BJ) against ωB97M-V": {"on_each_member's_sign": {"agree": 2, "disagree": 0, "too_close_to_tell": 1}, "on_each_pair's_order": {"agree": 2, "disagree": 0, "too_close_to_tell": 1}, "mean_difference": 0.533, "mean_absolute_difference_as_percent_of_the_mean_size": 35.6, "mean_absolute_difference_in_changes_between_members_as_percent_of_their_mean_size": 45.8}, "r²SCAN-D4 against ωB97M-V": {"on_each_member's_sign": {"agree": 2, "disagree": 0, "too_close_to_tell": 1}, "on_each_pair's_order": {"agree": 2, "disagree": 0, "too_close_to_tell": 1}, "mean_difference": 0.167, "mean_absolute_difference_as_percent_of_the_mean_size": 28.9, "mean_absolute_difference_in_changes_between_members_as_percent_of_their_mean_size": 45.8}, "CCSD(T) against ωB97M-V": {"on_each_member's_sign": {"agree": 2, "disagree": 0, "too_close_to_tell": 1}, "on_each_pair's_order": {"agree": 3, "disagree": 0}, "mean_difference": 0.333, "mean_absolute_difference_as_percent_of_the_mean_size": 22.2, "mean_absolute_difference_in_changes_between_members_as_percent_of_their_mean_size": 4.2}}}, {"quantity": "log₁₀ K of exchange, with no outer waters", "methods_and_checks": ["Single points in def2-TZVPD and SMD water, with any CCSD(T) in a local approximation (DLPNO) and near its basis limit, on B3LYP-D4's structures and vibrations of the lowest forms that a learned potential proposed, at 25 °C. Each species' form was chosen by ωB97M-V, allowing for outer waters, and so needn't be its lowest without them, or in another method. We found too few measured constants of this sort to check it. As a rough guide, this is the check of our binding constants. Against 553 binding constants that were measured, or follow from measured constants, ωB97M-V's values with no outer waters were 9.3 powers of ten off on average (185% of their mean size), with a mean error of +9.3."], "members": [{"member": "n = 1", "note": "[Sn(OH)₆]²⁻ + H₂O₂ ⇌ [Sn(HO₂)(OH)₅]²⁻ + H₂O.", "ωB97M-V": 2.2, "PBE0-D3(BJ)": 2.6, "r²SCAN-D4": 3.3, "LC-ωPBE-D3(BJ)": 2.1, "CCSD(T)": 2.5}, {"member": "n = 2", "note": "[Sn(HO₂)(OH)₅]²⁻ + H₂O₂ ⇌ [Sn(HO₂)₂(OH)₄]²⁻ + H₂O.", "ωB97M-V": 1.8, "PBE0-D3(BJ)": 2.1, "r²SCAN-D4": 2.8, "LC-ωPBE-D3(BJ)": 1.6, "CCSD(T)": 2.2}, {"member": "n = 3", "note": "[Sn(HO₂)₂(OH)₄]²⁻ + H₂O₂ ⇌ [Sn(HO₂)₃(OH)₃]²⁻ + H₂O.", "ωB97M-V": 0.3, "PBE0-D3(BJ)": 0.6, "r²SCAN-D4": 1.4, "LC-ωPBE-D3(BJ)": 0.1, "CCSD(T)": 0.5}], "agreement": {"margin": 0.5, "all methods": {"on_each_member's_sign": {"agree": 2, "disagree": 0, "too_close_to_tell": 1}, "on_each_pair's_order": {"agree": 2, "disagree": 0, "too_close_to_tell": 1}}, "PBE0-D3(BJ) against ωB97M-V": {"on_each_member's_sign": {"agree": 2, "disagree": 0, "too_close_to_tell": 1}, "on_each_pair's_order": {"agree": 2, "disagree": 0, "too_close_to_tell": 1}, "mean_difference": 0.333, "mean_absolute_difference_as_percent_of_the_mean_size": 23.3, "mean_absolute_difference_in_changes_between_members_as_percent_of_their_mean_size": 5.3}, "r²SCAN-D4 against ωB97M-V": {"on_each_member's_sign": {"agree": 2, "disagree": 0, "too_close_to_tell": 1}, "on_each_pair's_order": {"agree": 2, "disagree": 0, "too_close_to_tell": 1}, "mean_difference": 1.07, "mean_absolute_difference_as_percent_of_the_mean_size": 74.4, "mean_absolute_difference_in_changes_between_members_as_percent_of_their_mean_size": 5.3}, "LC-ωPBE-D3(BJ) against ωB97M-V": {"on_each_member's_sign": {"agree": 2, "disagree": 0, "too_close_to_tell": 1}, "on_each_pair's_order": {"agree": 2, "disagree": 0, "too_close_to_tell": 1}, "mean_difference": -0.167, "mean_absolute_difference_as_percent_of_the_mean_size": 11.6, "mean_absolute_difference_in_changes_between_members_as_percent_of_their_mean_size": 5.3}, "CCSD(T) against ωB97M-V": {"on_each_member's_sign": {"agree": 2, "disagree": 0, "too_close_to_tell": 1}, "on_each_pair's_order": {"agree": 2, "disagree": 0, "too_close_to_tell": 1}, "mean_difference": 0.3, "mean_absolute_difference_as_percent_of_the_mean_size": 20.9, "mean_absolute_difference_in_changes_between_members_as_percent_of_their_mean_size": 10.5}}}, {"quantity": "the product's shortest bond from the centre to that ligand, in Å", "methods_and_checks": ["B3LYP-D4 in C-PCM water, with no outer waters. Each species' form was chosen by ωB97M-V, allowing for outer waters, and so needn't be its lowest without them, or in another method."], "members": [{"member": "n = 1", "note": "In [Sn(HO₂)(OH)₅]²⁻.", "B3LYP-D4": 2.158}, {"member": "n = 2", "note": "In [Sn(HO₂)₂(OH)₄]²⁻.", "B3LYP-D4": 2.138}, {"member": "n = 3", "note": "In [Sn(HO₂)₃(OH)₃]²⁻.", "B3LYP-D4": 2.12}]}]}